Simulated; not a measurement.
{"formula": "P2S7", "space_group": "P-1", "property": "spin–orbit splittings at the band edges", "method": {"name": "r²SCAN with spin–orbit coupling", "program": "dft", "known_error": "In our tests on 11 semiconductors with no atom heavier than tellurium, r²SCAN's split-off energies were typically 5% under the measured ones (in Carrier and Wei, arXiv:cond-mat/0403409), while its gaps are usually too narrow, and its spin splittings have had only one test against measurement (Sakano et al., arXiv:1205.3005)."}, "notes": ["The bands, and so the gap, were made self-consistent with spin–orbit coupling, with no atom moved.", "The crystal has an inversion, which with time reversal keeps every level twofold, so no band's spins are split.", "Coordinates of k are in the reciprocal axes of the conventional cell.", "The remaining notes are on the crystal's structure and ground state.", "The gap in r²SCAN+rVV10 is typically 20 to 30% too narrow, by our tests."], "values": {"r²SCAN_gap_without_the_coupling_eV": 2.04, "r²SCAN_gap_with_the_coupling_eV": 2.04, "valence_top_at": "near k = (0.08, 0, 0.42)", "conduction_bottom_at": "zone-boundary point k = (0.5, 0, −0.5)", "valence_spin_splitting_meV": 0, "valence_spin_splitting_coefficient_α_eV_Å": 0, "conduction_spin_splitting_meV": 0, "conduction_spin_splitting_coefficient_α_eV_Å": 0}, "structure": {"cell": {"a": 6.018, "b": 6.497, "c": 11.102, "alpha": 82.86, "beta": 89.82, "gamma": 85.2}, "sites": [["P", "2i", 0.0546, 0.1703, 0.0644], ["P", "2i", 0.3698, 0.198, 0.5056], ["S", "2i", 0.1567, 0.8474, 0.087], ["S", "2i", 0.1489, 0.7716, 0.7863], ["S", "2i", 0.2426, 0.2507, 0.6774], ["S", "2i", 0.2836, 0.3618, 0.0487], ["S", "2i", 0.2728, 0.4318, 0.3891], ["S", "2i", 0.2834, 0.9, 0.472], ["S", "2i", 0.3747, 0.9915, 0.7872]], "relaxed_in": "r²SCAN+rVV10", "starting_structure": "a calculated one from the Materials Project"}, "ground_state": {"method": "r²SCAN+rVV10", "program": "dft", "energy_above_hull_meV_per_atom": 0, "magnetic_order": "none"}, "notes_on_the_results": {"notes": ["Without the coupling, neither edge is a threefold level that lies clear of the other bands, so no split-off energy is given."]}, "run_times": {"this_property": ["r²SCAN single point (18 atoms, 24 k-points): 8 s on 4 vCPUs (AMD EPYC).", "r²SCAN single point (18 atoms, 100 k-points): 7 s on 16 vCPUs (AMD EPYC).", "r²SCAN single point with band energies, 3 runs (18 atoms, 24 k-points): from 5 s (bands at 15 k-points) to 11 s (bands at 131 k-points) on 16 vCPUs (AMD EPYC), summing to 22 s.", "r²SCAN+SOC single point with band energies (18 atoms, 24 k-points, with a search for the band edges over many further k-points): 14 s on 16 vCPUs (AMD EPYC).", "Together these used 12 vCPU-minutes."]}}